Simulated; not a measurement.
{"formula": "Ca4Ni3(CN)2C", "space_group": "C2/m", "property": "band gap", "method": {"name": "HSE06, without phonons or spin–orbit coupling", "program": "dft", "known_error": "In our tests HSE06 closed several narrow gaps, of up to 0.3 eV, and an optical one of 0.75 eV. A zero can also be false where the real crystal has a lower symmetry."}, "notes": ["The calculation keeps the crystal's symmetry, so it could miss a gap that needs orbitals or charges to order, or atoms to pair."], "values": {"band_gap_eV": 0.0}, "structure": {"cell": {"a": 11.462, "b": 3.695, "c": 9.014, "beta": 111.34}, "sites": [["Ca", "4i", 0.1058, 0, 0.4092], ["Ca", "4i", 0.2639, 0, 0.8367], ["Ni", "2a", 0, 0, 0], ["Ni", "4i", 0.4517, 0, 0.1711], ["C", "2b", 0, 0.5, 0], ["C", "4i", 0.3865, 0, 0.3191], ["N", "4i", 0.3028, 0, 0.3826]], "relaxed_in": "r²SCAN", "starting_structure": "a calculated one, made by putting other elements into a structure from the Materials Project or the Crystallography Open Database and relaxing it with the learned potential PET-OMat"}, "ground_state": {"method": "r²SCAN", "program": "dft", "energy_above_hull_meV_per_atom": 72, "band_gap_eV": 0.0, "magnetic_order": "none"}, "run_times": {"this_property": ["HSE06 single point with band energies (12 atoms, 120 k-points, bands at 10 k-points): 35 s on 16 vCPUs (AMD EPYC).", "HSE06 single point (12 atoms, 120 k-points): 28 s on 16 vCPUs (AMD EPYC).", "Together these used 17 vCPU-minutes."]}}